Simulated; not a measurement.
{"material": "amorphous SiO₂/largely crystalline HfO₂ with an oxide layer of Ta, at 10.9×10¹⁴ cations/cm²", "family": "thinner and thicker dipole layers between amorphous silica and largely crystalline hafnia", "design": {"dopant": "Ta", "codopant": null, "share": 50, "cations": 12}, "added_cations_1e14_per_cm2": {"Ta": 10.88}, "method": "Learned potentials made this structure. NEP89 quenched the two films, and PET-MAD relaxed them, and then, with every mass set to 25 u, melted the middle of the stack at 5000 K, held it at 3200 K for 4.5 ps, cooled it to 1400 K in 9 ps and then to 100 K, and relaxed it. r²SCAN at 500 eV (PAW, Γ point, dipole correction) then relaxed it for up to 12 steps, towards 0.12 eV/Å. Atoms tagged 0 stayed where the potentials put them, and those tagged 2 moved as one body. The undoped stacks' and crystalline oxides' values were calculated beforehand in the DFT code, with the same PAW files. A threshold shift is the vacuum step of a blank, which is the same stack with a layer of HfO₂, less this stack's. The blank's layer has as many cations as this one. What HSE06 adds to the blank is taken from a blank with eight. No cell was tested for whether bonds still join the silica to the hafnia.", "check_against_measurements": "At this dose the method failed its check. With La, Al and Y, mean shifts from the blank were 0.37 V off, where predicting no shift gives 0.29, though the three came out in the measured order. From the stack with no layer, which wasn't the check's zero, they were 0.20 V off. The measured values were interpolated or scaled from other doses, and the other elements and quantities are unchecked at this one. Measured with Ta alone, in other stacks: about +0.1 V from a cap of unknown dose (Sato et al., VLSI Symposium 2008).", "limits": "There is no silicon channel, gate metal or fixed charge, and the layer was put at the interface by hand. The potentials have no explicit long-range electrostatics. PET-MAD's energies favour large dipoles more than r²SCAN's do, so it probably exaggerates differences between layers. The slab's free faces can set its gap. The melt's height is fixed by an assumed volume for each oxide, which the added thickness mostly repeats.", "note": "This is one small glass. Its step scatters from glass to glass by 0.6 to 1.2 V, depending on the layer, so only the mean of many is a prediction. A state's shares are as the DFT code divides it among the atoms, and another division would give other shares.", "zero_of_the_shifts": "The blank only adds HfO₂ to HfO₂, which should shift nothing, yet its vacuum step lies 0.41 ± 0.05 V from that of the stack with no layer, for an unknown cause. So the zero of these shifts is unsure by about that much, and those from the blank were mostly more negative than the measured ones. This layer's mean shift is negative from the blank and positive from the stack with no layer, so the calculation doesn't show which way it moves a threshold.", "threshold_shift_of_all_cells_V": {"mean": -0.365, "standard_error": 0.061, "cells": 128, "mean_from_the_stack_with_no_layer": 0.045}, "r2SCAN": {"vacuum_step_hafnia_less_silica_eV": -1.045, "slab_gap_eV": 3.626, "highest_filled_state_shares": {"Si": 0.0, "O": 0.95, "Hf": 0.04, "Ta": 0.0}, "lowest_empty_state_shares": {"Si": 0.01, "O": 0.35, "Hf": 0.07, "Ta": 0.57}, "threshold_shift_V": -0.383, "largest_force_left_eV_per_angstrom": 0.158, "dopants": {"Ta": {"effective_coordination_number": 5.39, "oxygen_bond_angstrom": 1.953, "share_of_its_oxygens_on_Si": 0.32, "share_of_its_oxygens_on_Hf": 0.45}}, "Si_O_Si_bridges": 40, "oxygens_on_one_Si": 16, "O_O_bonds": 0}, "structure_from_the_learned_potentials": {"cell_angstrom": [10.5, 10.5, 32.0], "elements": "Si Si O O O Si O Si Si O O Si O O Si O O O O O O Si O O Si Si Si Si O O O Si O O O O Si O Si O O O O O Si O O O Si O O Si O Si O O Si O O O Si O Si O O O O O Si O Si O O O O Hf O Hf O Hf O O Hf O Hf Hf O O Hf O O O Hf O Hf O Hf O O O Hf O Hf O Hf Hf O Hf O O O O O O O O O O O O Hf O O O O Hf Hf O O Hf O O O Hf Hf Hf O Hf O O Hf O O O O O O O O Ta O Ta O O O O O O O O O Ta O O O Ta Ta O Ta O O Ta Ta O O Ta O O O Ta O Ta Ta O O O", "tags": "011011000100011110110110101111011001110111111100100100111010000011000100212111112222122221121212211111221112212111212121221212121222212221112211111111111111111111111111111111111111111111", "positions_angstrom": [[5.265, 9.789, 6.519], [7.531, 5.808, 9.553], [1.573, 6.847, 15.728], [4.364, 3.748, 6.924], [8.649, 5.407, 10.666], [0.246, 6.754, 14.761], [2.082, 4.79, 7.575], [4.171, 7.804, 8.533], [0.012, 1.104, 7.246], [1.674, 8.198, 11.037], [4.382, 6.175, 8.252], [0.307, 8.926, 6.255], [2.952, 1.602, 7.729], [7.794, 5.289, 15.235], [9.402, 9.535, 11.039], [8.311, 4.051, 12.998], [6.71, 7.863, 15.172], [5.263, 8.869, 7.897], [10.004, 3.251, 11.377], [0.366, 7.436, 13.293], [6.665, 4.502, 9.045], [1.374, 6.993, 12.096], [1.828, 2.929, 9.468], [0.81, 10.486, 6.358], [9.219, 6.728, 19.456], [8.231, 9.89, 6.492], [4.131, 6.119, 13.238], [5.51, 7.799, 11.034], [3.761, 4.601, 12.802], [0.297, 10.286, 11.375], [0.596, 0.721, 8.744], [8.507, 2.825, 11.919], [10.315, 5.199, 14.497], [3.448, 6.298, 5.883], [4.139, 8.991, 5.593], [5.979, 9.296, 11.362], [1.833, 9.805, 11.252], [7.628, 2.689, 10.548], [2.056, 1.378, 9.062], [1.987, 9.465, 16.435], [9.471, 8.256, 10.053], [0.764, 5.695, 11.31], [6.578, 6.948, 10.18], [8.055, 1.51, 12.768], [10.128, 4.718, 10.641], [4.072, 1.979, 12.995], [1.498, 8.148, 5.464], [10.365, 4.466, 9.051], [8.927, 4.362, 14.452], [6.758, 9.815, 5.833], [2.825, 8.132, 7.674], [6.238, 3.206, 9.917], [8.307, 6.558, 8.344], [2.994, 7.885, 6.066], [4.17, 7.972, 10.12], [2.602, 0.31, 10.195], [4.818, 3.405, 12.75], [8.932, 0.849, 6.883], [8.737, 9.072, 12.527], [9.318, 9.075, 5.565], [3.603, 5.219, 7.144], [0.397, 2.699, 7.136], [4.455, 2.186, 7.531], [5.073, 0.924, 6.694], [5.37, 3.465, 11.252], [2.718, 6.824, 12.986], [5.297, 2.321, 8.93], [10.45, 8.149, 7.673], [1.056, 3.74, 8.244], [5.207, 6.909, 12.336], [9.045, 8.014, 8.502], [8.076, 9.159, 7.924], [2.031, 5.783, 26.477], [3.681, 9.752, 20.958], [9.026, 5.783, 26.473], [9.984, 1.068, 19.169], [0.385, 9.73, 20.992], [3.721, 6.037, 22.428], [8.897, 4.741, 22.811], [9.139, 3.468, 20.98], [9.02, 2.973, 26.533], [2.025, 0.532, 26.483], [0.278, 1.824, 26.111], [0.282, 0.571, 24.527], [5.204, 6.196, 19.029], [9.033, 9.662, 25.013], [9.031, 0.534, 26.484], [0.277, 3.297, 24.724], [3.779, 7.073, 26.109], [9.251, 7.312, 22.672], [3.958, 7.281, 20.647], [5.528, 8.222, 26.536], [7.263, 6.126, 22.334], [5.524, 0.532, 26.469], [2.088, 8.539, 20.709], [7.286, 0.565, 24.527], [2.029, 4.41, 25.005], [5.55, 4.662, 22.872], [2.015, 4.702, 22.918], [2.021, 1.967, 22.694], [5.35, 3.457, 21.161], [5.451, 9.874, 22.868], [9.024, 4.408, 25.007], [7.264, 5.819, 24.527], [0.276, 5.954, 22.403], [3.751, 0.777, 22.409], [3.753, 2.157, 20.853], [5.522, 4.412, 25.009], [2.031, 2.975, 26.534], [8.206, 0.663, 18.143], [2.029, 8.225, 26.535], [8.559, 0.072, 20.486], [2.027, 9.944, 22.884], [5.521, 1.917, 22.619], [7.283, 8.543, 24.724], [7.21, 2.7, 20.939], [5.524, 5.78, 26.487], [9.037, 9.959, 22.881], [3.766, 0.563, 24.522], [9.064, 1.99, 22.52], [5.529, 9.654, 25.006], [5.521, 2.973, 26.534], [1.952, 7.186, 22.228], [3.78, 8.539, 24.716], [6.281, 5.93, 17.233], [3.774, 1.823, 26.103], [2.049, 3.368, 21.162], [3.776, 3.287, 24.708], [3.61, 4.704, 20.987], [7.278, 7.072, 26.111], [0.282, 8.543, 24.714], [0.283, 5.82, 24.522], [7.271, 3.293, 24.714], [0.375, 0.77, 22.483], [0.281, 7.076, 26.105], [2.03, 9.661, 25.007], [3.783, 5.816, 24.525], [7.297, 0.978, 22.239], [0.025, 7.232, 20.427], [0.378, 4.57, 21.002], [7.274, 1.826, 26.105], [9.034, 8.223, 26.536], [3.45, 5.864, 17.927], [9.227, 2.885, 19.042], [1.786, 1.273, 14.895], [2.984, 1.997, 17.296], [8.238, 0.037, 10.61], [8.602, 8.296, 19.491], [2.175, 8.112, 18.748], [2.717, 7.763, 16.999], [1.962, 3.624, 19.094], [9.199, 8.737, 21.365], [5.386, 7.234, 22.7], [4.452, 8.267, 16.614], [8.545, 5.651, 20.46], [9.137, 2.974, 15.251], [1.336, 0.326, 18.732], [5.852, 3.597, 13.99], [6.265, 9.96, 13.918], [2.637, 9.97, 12.676], [5.777, 10.371, 17.709], [5.349, 8.635, 21.3], [0.344, 2.006, 20.796], [7.472, 8.678, 17.258], [6.823, 3.148, 16.65], [1.621, 0.774, 16.938], [3.236, 0.655, 14.0], [6.131, 5.479, 20.64], [7.066, 9.794, 18.927], [10.301, 1.371, 17.002], [6.174, 10.372, 20.565], [8.226, 1.931, 16.575], [5.776, 4.592, 15.642], [4.138, 3.95, 16.163], [9.498, 7.474, 15.502], [6.01, 9.522, 15.857], [7.425, 0.551, 15.727], [9.093, 6.363, 17.909], [4.814, 6.009, 14.702], [7.299, 10.256, 12.389], [5.911, 8.111, 19.374], [3.409, 3.792, 17.984], [7.903, 7.006, 16.398], [4.977, 3.884, 18.958], [4.325, 0.037, 15.328], [7.283, 8.16, 21.608]]}, "structure_after_r2SCAN": {"cell_angstrom": [10.5, 10.5, 32.0], "elements": "Si Si O O O Si O Si Si O O Si O O Si O O O O O O Si O O Si Si Si Si O O O Si O O O O Si O Si O O O O O Si O O O Si O O Si O Si O O Si O O O Si O Si O O O O O Si O Si O O O O Hf O Hf O Hf O O Hf O Hf Hf O O Hf O O O Hf O Hf O Hf O O O Hf O Hf O Hf Hf O Hf O O O O O O O O O O O O Hf O O O O Hf Hf O O Hf O O O Hf Hf Hf O Hf O O Hf O O O O O O O O Ta O Ta O O O O O O O O O Ta O O O Ta Ta O Ta O O Ta Ta O O Ta O O O Ta O Ta Ta O O O", "tags": "011011000100011110110110101111011001110111111100100100111010000011000100212111112222122221121212211111221112212111212121221212121222212221112211111111111111111111111111111111111111111111", "positions_angstrom": [[5.265, 9.789, 6.519], [7.494, 5.834, 9.552], [1.027, 7.033, 15.534], [4.364, 3.748, 6.924], [8.615, 5.449, 10.663], [-0.288, 6.916, 14.582], [2.082, 4.79, 7.575], [4.171, 7.804, 8.533], [0.012, 1.104, 7.246], [1.558, 8.292, 10.988], [4.382, 6.175, 8.252], [0.307, 8.926, 6.255], [2.952, 1.602, 7.729], [7.239, 5.455, 15.136], [9.25, 9.6, 10.994], [7.971, 4.069, 12.995], [6.177, 8.151, 14.957], [5.263, 8.869, 7.897], [9.929, 3.367, 11.482], [0.038, 7.483, 13.096], [6.665, 4.502, 9.045], [1.198, 7.091, 12.033], [1.822, 2.928, 9.47], [0.81, 10.486, 6.358], [8.475, 7.036, 19.26], [8.231, 9.89, 6.492], [3.914, 6.29, 13.158], [5.451, 7.848, 11.03], [3.622, 4.841, 12.495], [0.134, 10.374, 11.296], [0.596, 0.721, 8.744], [8.426, 2.892, 11.955], [9.801, 5.348, 14.446], [3.448, 6.298, 5.883], [4.139, 8.991, 5.593], [5.906, 9.351, 11.297], [1.67, 9.889, 11.241], [7.576, 2.715, 10.576], [2.056, 1.378, 9.062], [1.486, 9.681, 16.285], [9.395, 8.288, 10.063], [0.736, 5.75, 11.237], [6.517, 6.941, 10.214], [8.134, 1.526, 12.764], [10.088, 4.761, 10.63], [3.538, 2.25, 12.92], [1.498, 8.148, 5.464], [10.365, 4.466, 9.051], [8.426, 4.499, 14.478], [6.758, 9.815, 5.833], [2.825, 8.132, 7.674], [6.194, 3.223, 9.931], [8.307, 6.558, 8.344], [2.994, 7.885, 6.066], [4.11, 7.971, 10.111], [2.556, 0.336, 10.228], [4.517, 3.527, 12.66], [8.932, 0.849, 6.883], [8.57, 9.171, 12.493], [9.318, 9.075, 5.565], [3.603, 5.219, 7.144], [0.397, 2.699, 7.136], [4.455, 2.186, 7.531], [5.073, 0.924, 6.694], [5.279, 3.375, 11.261], [2.498, 7.008, 12.985], [5.297, 2.321, 8.93], [10.45, 8.149, 7.673], [1.056, 3.74, 8.244], [5.084, 7.073, 12.383], [9.045, 8.014, 8.502], [8.076, 9.159, 7.924], [1.108, 6.24, 26.311], [2.766, 10.117, 20.82], [8.104, 6.24, 26.308], [9.395, 1.028, 19.127], [-0.521, 10.111, 20.809], [2.796, 6.491, 22.24], [7.976, 5.13, 22.59], [8.245, 3.751, 20.641], [8.097, 3.43, 26.367], [1.103, 0.989, 26.317], [-0.645, 2.281, 25.945], [-0.641, 1.028, 24.361], [4.565, 6.538, 18.778], [8.11, 10.119, 24.848], [8.109, 0.991, 26.319], [-0.646, 3.754, 24.559], [2.856, 7.53, 25.943], [8.376, 7.653, 22.538], [3.1, 7.681, 20.44], [4.605, 8.679, 26.37], [6.358, 6.506, 22.21], [4.601, 0.989, 26.304], [1.237, 8.882, 20.306], [6.364, 1.022, 24.361], [1.107, 4.867, 24.84], [4.668, 5.096, 22.722], [1.106, 5.136, 22.732], [1.116, 2.425, 22.503], [4.48, 3.857, 21.045], [4.558, 10.305, 22.687], [8.101, 4.865, 24.841], [6.342, 6.276, 24.361], [-0.592, 6.299, 22.207], [2.844, 1.172, 22.24], [2.88, 2.538, 20.682], [4.599, 4.869, 24.844], [1.108, 3.432, 26.368], [7.868, 0.468, 17.928], [1.106, 8.682, 26.369], [7.653, 0.378, 20.34], [1.108, 10.425, 22.756], [4.631, 2.324, 22.461], [6.36, 9.0, 24.558], [6.313, 3.06, 20.732], [4.601, 6.237, 26.322], [8.14, 10.356, 22.722], [2.844, 1.02, 24.356], [8.196, 2.376, 22.237], [4.607, 10.111, 24.84], [4.598, 3.43, 26.368], [1.058, 7.615, 21.979], [2.857, 8.996, 24.55], [5.738, 6.14, 17.108], [2.851, 2.28, 25.937], [1.191, 3.777, 20.948], [2.853, 3.744, 24.542], [2.751, 5.093, 20.842], [6.355, 7.529, 25.945], [-0.641, 9.0, 24.548], [-0.64, 6.277, 24.356], [6.348, 3.75, 24.549], [-0.49, 1.196, 22.332], [-0.641, 7.533, 25.939], [1.108, 10.118, 24.842], [2.86, 6.273, 24.359], [6.382, 1.353, 22.043], [-0.789, 7.551, 20.289], [-0.527, 4.873, 20.814], [6.351, 2.283, 25.939], [8.111, 8.68, 26.371], [2.87, 6.086, 17.684], [8.249, 2.839, 18.714], [1.34, 1.536, 14.983], [2.484, 2.097, 17.477], [8.092, 0.089, 10.523], [7.786, 8.559, 19.391], [1.428, 8.165, 18.478], [2.172, 7.933, 16.784], [1.202, 4.014, 18.854], [8.31, 9.062, 21.274], [4.464, 7.668, 22.544], [3.914, 8.473, 16.538], [7.732, 5.884, 20.105], [8.631, 3.226, 15.448], [0.754, 0.192, 18.723], [5.42, 3.664, 14.007], [6.01, 10.308, 13.79], [2.291, 10.123, 12.736], [5.228, 10.773, 17.556], [4.449, 9.031, 21.119], [-0.48, 2.346, 20.518], [6.735, 8.851, 17.134], [6.269, 3.367, 16.739], [1.137, 0.926, 16.957], [2.748, 0.938, 13.983], [5.306, 5.889, 20.504], [6.354, 10.052, 18.816], [9.9, 1.629, 17.093], [5.308, 10.73, 20.378], [7.743, 2.209, 16.8], [5.255, 4.657, 15.654], [3.561, 4.015, 16.08], [8.92, 7.671, 15.212], [5.612, 9.888, 15.709], [6.896, 0.888, 15.754], [8.536, 6.767, 17.694], [4.39, 6.1, 14.679], [7.174, 10.384, 12.327], [5.124, 8.46, 19.24], [2.752, 4.021, 17.871], [7.308, 7.249, 16.161], [4.279, 4.206, 18.878], [3.919, 0.291, 15.203], [6.408, 8.532, 21.485]]}, "run_times": ["melt and quench of 2 cells with the learned potential PET-MAD, 64 runs (186 atoms): 2,757 to 5,511 s each on 4 vCPUs (AMD EPYC, Intel Xeon).", "r²SCAN relaxation, 128 runs (186 atoms): 140 to 1,916 s each on 16 vCPUs (AMD EPYC, Intel Xeon).", "HSE06 single point, 4 runs (186 atoms): 699 to 1,373 s each on 16 vCPUs (AMD EPYC, Intel Xeon)."]}